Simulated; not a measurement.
{"formula": "CaCd2O3", "space_group": "P-3m1", "property": "electric field gradients and quadrupole couplings", "method": {"name": "r²SCAN", "program": "dft", "known_error": "In our tests on 74 crystals, 83 quadrupole couplings of various elements lay typically 10% from the measured ones, and within 25% four times in five, though small ones can be far off."}, "notes": ["The gradients are for atoms at rest. Vzz is the tensor's principal value of largest size. A coupling is the size of eQVzz/h, for the isotope's tabulated quadrupole moment Q (Stone, IAEA, INDC(NDS)-0833, 2021). A site's number counts its element's sites in the structure's order.", "The remaining notes are on the crystal's structure and ground state.", "The gap of an oxide of Zn, Cd, In or tetravalent Sn in r²SCAN is often half the real one."], "caution": "The crystal's structure or ground state is in some doubt; see the notes after the results.", "values": {"sites": {"Ca": {"Vzz_1e21_V_per_m2": 0.2, "asymmetry": 0.0, "isotope": "43Ca", "quadrupole_coupling_size_MHz": 0.199, "highest_NQR_line_MHz": 0.043}, "Cd": {"Vzz_1e21_V_per_m2": 0.6, "asymmetry": 0.0}, "O1": {"Vzz_1e21_V_per_m2": -0.72, "asymmetry": 0.0, "Vzz_axis": "along c", "isotope": "17O", "quadrupole_coupling_size_MHz": 0.443, "highest_NQR_line_MHz": 0.133}, "O2": {"Vzz_1e21_V_per_m2": -0.11, "asymmetry": 0.0, "Vzz_axis": "along c", "isotope": "17O", "quadrupole_coupling_size_MHz": 0.068, "highest_NQR_line_MHz": 0.02}}}, "structure": {"cell": {"a": 3.365, "c": 8.087}, "sites": [["Ca", "1a", 0, 0, 0], ["Cd", "2d", "1/3", "2/3", 0.334], ["O", "1b", 0, 0, 0.5], ["O", "2d", "1/3", "2/3", 0.8348]], "relaxed_in": "r²SCAN", "starting_structure": "a calculated one from the Open Quantum Materials Database"}, "ground_state": {"method": "r²SCAN", "program": "dft", "energy_above_hull_meV_per_atom": 5, "magnetic_order": "none"}, "notes_on_the_results": {"notes": ["By Löwdin's projections, O1's p orbital along the axis of Vzz holds 1.77 electrons, and the two across it 1.76 each on average; O2's p orbital along the axis of Vzz holds 1.73 electrons, and the two across it 1.73 each on average. These counts move charge from anions to cations, so they compare only between sites with like neighbours, and to about 0.03 electron. In our tests an imbalance of under 0.2 electron followed the gradient poorly.", "The remaining notes are on the crystal's structure and ground state.", "The crystal lies 5 meV per atom above another structure of this formula, one from Alexandria in space group Immm."]}, "run_times": {"this_property": ["r²SCAN single point with electric field gradients (6 atoms, 605 k-points): 8 s on 4 vCPUs (Intel Xeon).", "r²SCAN single point (6 atoms, 605 k-points): 13 s on 4 vCPUs (Intel Xeon).", "Together these used 84 vCPU-seconds."]}}